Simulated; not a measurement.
{"formula": "TaNiGa", "space_group": "F-43m", "property": "infrared spectrum", "method": {"name": "r²SCAN, from the harmonic vibrations at Γ and the Born charges", "program": "dft", "known_error": "In our tests of r²SCAN on 200 measured infrared and Raman lines of 41 crystals, half of the frequencies were within 1.6% and nine in ten within 7%, soft ones worst, but no intensity was compared with a measurement."}, "notes": ["By symmetry, the optical modes are 2T2, seen in both Raman and infrared spectra.", "The lines are at their harmonic, transverse frequencies. Stability away from Γ wasn't calculated. Intensities are areas, averaged over directions and for a mole of the formula as it's written. A relative one has the largest as 100. Only the main shares of the kinetic energy are given.", "The values leave out spin–orbit coupling.", "The remaining notes are on the crystal's structure and ground state.", "In an intermetallic compound, boride, carbide or silicide of a transition metal, the gap in r²SCAN can be too wide as well as too narrow.", "With spin–orbit coupling a gap in r²SCAN is usually too narrow, so it needn't be nearer the real one than the gap without."], "structure": {"cell": {"a": 5.699}, "sites": [["Ta", "4a", 0, 0, 0], ["Ni", "4c", 0.25, 0.25, 0.25], ["Ga", "4b", 0.5, 0.5, 0.5]], "relaxed_in": "r²SCAN", "starting_structure": "a calculated one from the Alexandria database"}, "values": {"infrared_active_lines": 2, "strongest_line_cm-1": 274, "its_intensity_km_per_mol": 1148, "total_intensity_km_per_mol": 1246, "highest_polar_longitudinal_frequency_cm-1": 305, "lines": [{"frequency_cm-1": 203, "symmetry": "T2", "relative_intensity": 9, "raman_active": true, "kinetic_energy": "Ga 64%, Ta 34%"}, {"frequency_cm-1": 274, "symmetry": "T2", "relative_intensity": 100, "raman_active": true, "kinetic_energy": "Ni 79%"}]}, "ground_state": {"method": "r²SCAN", "program": "dft", "energy_above_hull_meV_per_atom": 0, "magnetic_order": "none"}, "notes_on_the_results": {"notes": ["The Born charges, as means over directions and each element's atoms, are 3.80 for Ta, −4.47 for Ni and 0.66 for Ga. A flat surface's strongest phonon polariton, at which the permittivity is −1, lies at 303 cm⁻¹."]}, "run_times": {"this_property": ["r²SCAN DFPT Γ-point phonons, permittivity and Born charges with their ground state (3 atoms, 9×9×9 k-mesh, 13×13×13 k-mesh for the density and further k-points of its own for the field's response): 50 s on 4 vCPUs (AMD EPYC)."]}}